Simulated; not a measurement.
{"formula": "BiScO3", "space_group": "Pcca", "property": "band gap under pressure", "method": {"name": "r²SCAN, from cells of slightly less and more volume with the shape and atoms relaxed, at 0 K", "program": "dft", "known_error": "In our tests of r²SCAN on nine mostly stiff crystals without moments, the gap's dE/d ln V was on average 1.0 eV from the measured one and its dE/dP 7 meV per GPa, though a soft crystal's error per GPa can be many times that."}, "notes": ["The slopes leave out spin–orbit coupling, which can change them.", "The remaining notes are on the crystal's structure and ground state.", "With spin–orbit coupling a gap in r²SCAN is usually too narrow, so it needn't be nearer the real one than the gap without."], "caution": "Some of these results are doubtful; see the notes after them.", "values": {"gap_slope_with_pressure_meV_per_GPa": -13.0, "gap_slope_with_log_volume_eV": 0.68, "least_direct_gap_slope_with_log_volume_eV": 0.68, "hydrostatic_bulk_modulus_GPa": 52.7}, "structure": {"cell": {"a": 5.447, "b": 5.465, "c": 10.159}, "sites": [["Bi", "4d", 0.25, 0, 0.1102], ["Sc", "4e", 0.25, 0.5, 0.373], ["O", "4c", 0, 0.3669, 0.25], ["O", "8f", 0.0642, 0.2289, 0.9652]], "relaxed_in": "r²SCAN", "starting_structure": "a calculated one from the Open Quantum Materials Database"}, "ground_state": {"method": "r²SCAN", "program": "dft", "energy_above_hull_meV_per_atom": 89, "band_gap_eV": 2.79, "band_gap_with_spin_orbit_eV": 2.57, "magnetic_order": "none"}, "notes_on_the_results": {"notes": ["With 2% less and more volume (steps of 0.02 in ln V), and the shape and atoms relaxed, the pressure changes by +1.09 and −1.01 GPa, which is a bulk modulus of 52.7 GPa. Each 1% of volume changes a by 0.35%, b by 0.15% and c by 0.50%.", "The r²SCAN gap changes by −12 meV when squeezed and by +15 meV when stretched, so dE/d ln V is 0.68 eV and dE/dP is −13.0 meV per GPa.", "The gap stays direct, so the least direct gap has nearly the same slope.", "A small strain leads to a lower energy, so the structure may be unstable, and these results are for it with its symmetry kept.", "A slope of under 1 eV in the volume is within the method's error, so even its sign is unsure.", "The remaining notes are on the crystal's structure and ground state.", "Another structure of this formula, one from the Materials Project in space group C2/c, lies 64 meV per atom below the crystal.", "Without spin–orbit coupling, a wide gap in r²SCAN of an oxide of Bi is typically within about 10% of the measured edge of absorption."]}, "run_times": {"this_property": ["r²SCAN relaxation in a fixed cell, 6 runs (20 atoms, 144 k-points): from 23 s (4 steps) to 51 s (6 steps) on 16 vCPUs (Intel Xeon), summing to 3.3 min.", "r²SCAN single point with band energies, 3 runs (20 atoms, 36 k-points, bands at 22 k-points): 22 to 30 s each on 4 vCPUs (Intel Xeon), summing to 82 s.", "Together these used 59 vCPU-minutes."]}}